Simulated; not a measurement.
{"property": "adsorption energy", "adsorbate": "Ru(EtCp)2", "adsorbate_name": "bis(ethylcyclopentadienyl)ruthenium", "adsorbate_formula": "C14H18Ru", "surface": "a free monolayer of MoS₂", "series": ["Adsorption of compounds of Ru on a free monolayer of MoS₂, changing the ligands", "Adsorption of Ru(EtCp)2 on layered materials, changing the material"], "definition": "The energy of the slab with one adsorbate, less those of the relaxed clean slab and the free adsorbate, so that a negative one means binding. It has no zero-point, thermal or spin–orbit term.", "method": "Plane-wave PAW DFT in our DFT code, with a dipole correction and Gaussian smearing of 0.01 eV, extrapolated to none. r²SCAN+rVV10 relaxed the slabs at a cutoff of 570 eV with a shifted 2×2 mesh. rev-vdW-DF2, RPBE-D3, HSE06-D3 and ωB97M-V are self-consistent single points on those structures, at 510 eV (570 for ωB97M-V). D3 is the dftd3 library's, with zero damping for RPBE and Becke–Johnson damping for HSE06. VASP 6.6.1 repeated the main single points at 600 eV, from two starts of the spins and with a free moment. The free adsorbate is in a box, at Γ, relaxed from a conformer that the learned potential OrbMol chose. Our DFT code's cutoffs are the middle of a smooth edge, and its single points have its search for lower electronic states. The slab's runs have no spin, and that with the adsorbate was tested for a magnetic state.", "slab": "The sheet has the bulk crystal's lattice, and one atom is held so that it can't drift. Its cell has 32 S and 16 Mo, and one adsorbate on one side, which is 0.72 per nm².", "search": "The learned potential PET-MAD with D3 and another learned potential proposed poses from 240 starts and 48 further moves. DFT took a few steps in 14 trials, and went on to relax 4. The search was for the whole molecule, and didn't look for its reactions, whose products may lie much lower. A further search with PET-MAD, from 80 more starts, let the molecule's ligands slip on its metal, and DFT's trials include its best whole poses. Starts were put in contact, so a barrier may lie between the gas and a structure here.", "known_errors": "Against 9 measured energies of hydrocarbons, N₂ and CO on graphite or graphene, r²SCAN+rVV10 passed our check. It missed them by 0.01 eV on average (3% of their mean), and changes between like cases by 0.02 eV (7%). The other methods' errors in the energies were 6% in rev-vdW-DF2 and 6% in RPBE-D3. None of those adsorbates had Ru, so this case counts as unchecked. In 76 adsorptions of molecules on silicon and, less often, its oxide and nitride, mostly weak ones, the mean differences from our values corrected to CCSD(T) were 8% (0.05 eV) for r²SCAN+rVV10, 10% for rev-vdW-DF2, 12% for ωB97M-V, 15% for RPBE-D3 and 17% for HSE06-D3. In 70 random cases, two searches that were at least as thorough as this one differed by over 0.05 eV in five (by up to 1.2 eV, or about 50%), and in a sixth only one of them found a minimum with the molecule whole. So a lower structure is missed in a few per cent or more. In 25 cases, 1.3 to 2 times the area moved the energy by 0.02 eV on average (1%), and 0.19 at most. In 27 cases on nine crystalline faces, a slab half as thick again moved it by 0.01 eV on average (1%) and 0.08 at most, but on rutile TiO₂(110) the thickness moved it by up to 0.3 eV (12%).", "adsorption_energy_eV": {"r²SCAN+rVV10": -0.71, "rev-vdW-DF2": -0.71, "RPBE-D3": -0.8, "HSE06-D3": -1.04, "ωB97M-V": -0.87, "r²SCAN+rVV10 in VASP": -0.73}, "agreement": "The 5 functionals agree on the sign. They span 0.33 eV, or 46% of r²SCAN+rVV10's value.", "log10_of_the_desorption_rate_per_s": {"about": "Only an estimate, which takes the binding energy for the barrier. Its prefactor of 1e16 per second is assumed, and could be off by two or three powers of ten. Each 0.1 eV of error in the energy is about another, and r²SCAN+rVV10 mostly binds too strongly, so the true rate is probably higher, and may lie outside the range. A reaction may come first.", "150 °C": {"r²SCAN+rVV10": 8, "range_over_the_functionals": [4, 8]}, "300 °C": {"r²SCAN+rVV10": 10, "range_over_the_functionals": [7, 10]}}, "in_r²SCAN+rVV10": {"geometry": {"about": "A bond here is a distance within 0.4 Å of the sum of two covalent radii, or 0.3 Å with H.", "binding": "No atom of it is within bonding distance of the surface, and it has no ordinary hydrogen bond.", "pair_that_comes_nearest_to_a_bond_ang": {"adsorbate H to surface S": 2.79}, "height_of_its_lowest_C_over_the_outermost_S_ang": 3.33, "its_most_changed_bonds_free_and_adsorbed_ang": {"Ru–C": [[2.188, 2.177], [2.188, 2.178], [2.177, 2.172], [2.178, 2.174]]}, "largest_move_in_the_slab_but_for_H_ang": {"S": 0.01}, "shortest_distance_to_its_periodic_images_ang": 4.99}, "parts_of_the_energy_eV": {"straining_the_slab": 0.0, "straining_the_adsorbate": 0.0, "between_its_periodic_images_without_the_slab": -0.01, "joining_the_two_in_those_shapes": -0.7}, "rVV10's_term_within_the_whole_eV": -0.58, "bader_charges_e": {"net_on_the_adsorbate's_atoms": 0.0}, "dipole_of_the_free_adsorbate_debye": 0.55, "shift_of_the_vacuum_level_on_adsorption_eV": -0.09, "other_relaxed_structures": [{"binding": "No atom of it is within bonding distance of the surface, and it has no ordinary hydrogen bond.", "energy_from_the_same_zero_eV": -0.67}], "structure": {"about": "In Å, from the slab's nearest atom, with z along the outward normal.", "cell_ang": [[12.693, 0.0, 0.0], [-6.346, 10.992, 0.0], [0.0, 0.0, 27.0]], "adsorbate": ["Ru -2.31 0.63 4.61", "C -2.12 -1.34 5.50", "C -2.47 -1.49 4.12", "C -3.66 -2.19 3.57", "C -3.40 -3.68 3.34", "C -1.41 -0.90 3.36", "C -0.42 -0.40 4.25", "C -0.86 -0.68 5.58", "H -2.72 -1.69 6.33", "H -4.51 -2.07 4.25", "H -3.96 -1.72 2.62", "H -2.56 -3.83 2.65", "H -4.28 -4.18 2.91", "H -3.15 -4.18 4.27", "H -1.37 -0.86 2.28", "H 0.50 0.09 3.98", "H -0.34 -0.42 6.49", "C -3.09 2.32 3.47", "C -4.17 1.66 4.14", "C -5.38 1.08 3.50", "C -6.52 2.09 3.36", "C -3.91 1.76 5.55", "C -2.68 2.46 5.73", "C -2.16 2.80 4.44", "H -2.99 2.42 2.40", "H -5.10 0.69 2.51", "H -5.72 0.21 4.08", "H -6.21 2.95 2.77", "H -6.83 2.46 4.34", "H -7.39 1.64 2.88", "H -4.54 1.37 6.33", "H -2.21 2.69 6.68", "H -1.25 3.34 4.24"], "nearest_atoms_of_the_slab": ["S 0.00 0.00 0.00", "S -1.59 2.75 0.00", "S -6.36 -0.01 0.00", "S -4.77 -2.75 0.00", "S -1.59 -2.75 0.00", "S -4.77 2.74 0.00", "S -3.18 0.00 0.01", "S -7.94 2.75 0.00", "S -3.18 -5.50 0.00", "S -6.36 5.49 0.01", "S -6.35 -5.50 0.00", "S -3.18 5.49 0.01"]}}, "orbital_levels_from_the_vacuum_eV": {"about": "A thin slab's edges differ from a thick crystal's, and may be those of either face. An empty level within 1.2 eV of the vacuum is left out.", "r²SCAN+rVV10": {"clean_slab_over_the_whole_zone": {"highest_filled": -6.16, "lowest_empty": -4.4}, "free_adsorbate": {"highest_filled": -4.68}, "clean_slab_on_the_mesh": {"highest_filled": -6.19, "lowest_empty": -4.34}, "with_the_adsorbate_on_the_mesh": {"highest_filled": -4.71, "lowest_empty": -4.25, "shares_of_those_on_the_adsorbate": [1.0, 0.0]}}, "HSE06": {"clean_slab_over_the_whole_zone": {"highest_filled": -6.38, "lowest_empty": -4.23}, "free_adsorbate": {"highest_filled": -5.44}, "clean_slab_on_the_mesh": {"highest_filled": -6.44, "lowest_empty": -4.16}, "with_the_adsorbate_on_the_mesh": {"highest_filled": -5.45, "lowest_empty": -4.12, "shares_of_those_on_the_adsorbate": [1.0, 0.0]}}}, "runs_below": "They are those on the slab with its adsorbate, and any that ran out of memory. The references' had like inputs, and are left out with their warnings. The first steps were stopped after six on purpose, which our DFT code can call a failure.", "run_times": ["run in our DFT code that needed more memory: 72 s on 8 vCPUs (AMD EPYC).", "relaxations with a learned potential, and not DFT (81 atoms): 35 s on one shared H100.", "search for poses with the learned potential PET-MAD-S 1.6.0 and D3, 2 runs (81 atoms): 1,036 to 1,370 s each on 16 vCPUs (AMD EPYC).", "r²SCAN+rVV10 first steps from several poses in our DFT code, 4 runs (81 atoms): 402 to 948 s each on 8 vCPUs (AMD EPYC, Intel Xeon).", "r²SCAN+rVV10 relaxation in our DFT code, 6 runs (81 atoms): 61 to 285 s each on 8 vCPUs (AMD EPYC).", "r²SCAN+rVV10 single point in our DFT code, 2 runs (81 atoms): 906 to 1,001 s each on 8 vCPUs (AMD EPYC).", "rev-vdW-DF2 and RPBE single points in our DFT code (81 atoms): 76 s on 8 vCPUs (AMD EPYC).", "HSE06 single point in our DFT code (81 atoms): 20 s on one H100.", "ωB97M-V single point in our DFT code (81 atoms): 63 s on one H200."]}